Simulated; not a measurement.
{"material": "amorphous SiO₂/largely crystalline HfO₂ with an oxide layer of 75% Zr and 25% Y", "family": "dipole layers between amorphous silica and largely crystalline hafnia", "design": {"dopant": "Y", "codopant": "Zr", "share": 75}, "added_cations_1e14_per_cm2": {"Y": 1.81, "Zr": 5.44}, "method": "Learned potentials made this structure. NEP89 quenched the two films, and PET-MAD relaxed them, and then, with every mass set to 25 u, melted the middle of the stack at 5000 K, held it at 3200 K for 4.5 ps, cooled it to 1400 K in 9 ps and then to 100 K, and relaxed it. r²SCAN at 500 eV (PAW, Γ point, dipole correction) then relaxed it for up to 12 steps, towards 0.12 eV/Å. Atoms tagged 0 stayed where the potentials put them, and those tagged 2 moved as one body. The undoped stacks' and crystalline oxides' values were calculated beforehand in the DFT code, with the same PAW files. A threshold shift is the vacuum step of a blank, which is the same stack with a layer of HfO₂, less this stack's.", "check_against_measurements": "This method missed its check: for six elements, differences between mean shifts were 0.32 V off, where 0.25 was allowed and predicting no change gives 0.44. That supports a large change's direction, and not its size. The other quantities are unchecked. Measured with Y alone, in other stacks: −0.14 V for 0.1 nm of its oxide, and −0.22 V for 0.7 nm (Zheng et al., IEEE Transactions on Electron Devices, 2022). No measured shift was compared for Zr.", "limits": "There is no silicon channel, gate metal or fixed charge, and the layer was put at the interface by hand. The potentials have no explicit long-range electrostatics. PET-MAD's energies favour large dipoles more than r²SCAN's do, so it probably exaggerates differences between layers. The slab's free faces can set its gap. The melt's height is fixed by an assumed volume for each oxide, which the added thickness mostly repeats.", "note": "This is one small glass. Its step scatters from glass to glass by 0.6 to 1.2 V, depending on the layer, so only the mean of many is a prediction. A state's shares are as the DFT code divides it among the atoms, and another division would give other shares.", "zero_of_the_shifts": "The blank only adds HfO₂ to HfO₂, which should shift nothing, yet its vacuum step lies 0.26 ± 0.05 V from that of the stack with no layer, for an unknown cause. So the zero of these shifts is unsure by about that much, and those from the blank were mostly more negative than the measured ones. This layer's mean shift is negative from the blank and positive from the stack with no layer, so the calculation doesn't show which way it moves a threshold.", "threshold_shift_of_all_cells_V": {"mean": -0.12, "standard_error": 0.061, "cells": 127, "mean_from_the_stack_with_no_layer": 0.141}, "r2SCAN": {"vacuum_step_hafnia_less_silica_eV": -0.436, "slab_gap_eV": 3.438, "highest_filled_state_shares": {"Si": 0.0, "O": 0.95, "Hf": 0.05, "Zr": 0.0, "Y": 0.0}, "lowest_empty_state_shares": {"Si": 0.0, "O": 0.44, "Hf": 0.54, "Zr": 0.02, "Y": 0.0}, "threshold_shift_V": -0.725, "largest_force_left_eV_per_angstrom": 0.08, "dopants": {"Y": {"effective_coordination_number": 5.58, "oxygen_bond_angstrom": 2.272, "share_of_its_oxygens_on_Si": 0.33, "share_of_its_oxygens_on_Hf": 0.42}, "Zr": {"effective_coordination_number": 5.08, "oxygen_bond_angstrom": 2.073, "share_of_its_oxygens_on_Si": 0.24, "share_of_its_oxygens_on_Hf": 0.6}}, "Si_O_Si_bridges": 44, "oxygens_on_one_Si": 8, "O_O_bonds": 0}, "structure_from_the_learned_potentials": {"cell_angstrom": [10.5, 10.5, 30.0], "elements": "Si Si O O Si O Si O Si Si O O O O O O Si O O Si O O Si O O O O O Si O O O O Si O O Si Si O O Si O Si Si O O Si Si O O O O O O Si O O O O O O O Si O O Si O Si Si O O Si O O O O O O Hf O Hf O O O Hf O O O O O O O Hf O O Hf O O O Hf O Hf Hf Hf Hf O Hf O Hf Hf O Hf O O O O O Hf O O Hf Hf O O Hf Hf O O O O O O O O O Hf Hf O O O Hf O Hf Hf O O O O Zr Zr Zr O Zr O Zr O Zr O O O O O O Y Y O O", "tags": "01010000111000011101111001001111111001100001110001010110001110011110111022211112211121111122122211112122122121122121211221212111121112221121111211111111111111111111111", "positions_angstrom": [[4.026, 0.804, 6.417], [7.271, 2.119, 12.682], [7.85, 9.579, 5.571], [7.95, 5.835, 10.526], [6.425, 9.243, 6.329], [7.815, 1.216, 8.785], [9.622, 6.257, 6.246], [5.628, 2.714, 9.064], [5.126, 7.339, 11.368], [2.621, 2.758, 11.065], [9.677, 5.105, 12.416], [0.784, 2.546, 5.726], [5.471, 4.987, 5.777], [0.204, 5.222, 5.546], [9.85, 6.064, 7.865], [6.009, 7.421, 9.988], [6.616, 1.69, 9.822], [1.937, 9.894, 9.791], [6.724, 6.075, 7.838], [6.698, 6.081, 9.475], [10.466, 4.468, 10.048], [3.337, 4.001, 10.295], [0.491, 4.652, 11.575], [9.876, 7.841, 5.899], [8.093, 5.905, 5.737], [5.87, 8.646, 12.035], [2.8, 4.302, 5.665], [1.184, 4.244, 7.739], [8.689, 6.314, 11.9], [5.772, 0.392, 10.394], [1.421, 6.504, 9.402], [2.219, 1.857, 9.776], [9.452, 9.08, 18.659], [4.646, 3.978, 9.342], [5.684, 4.966, 10.014], [3.598, 0.368, 7.95], [8.024, 10.09, 8.694], [2.05, 7.004, 10.849], [5.152, 6.163, 12.493], [4.524, 2.376, 6.261], [1.084, 0.961, 6.029], [5.212, 10.276, 5.945], [9.383, 9.387, 6.141], [9.066, 9.16, 11.457], [8.745, 1.96, 13.204], [3.739, 2.483, 12.193], [1.238, 4.073, 6.127], [2.177, 0.593, 8.739], [4.113, 4.438, 7.918], [8.388, 9.372, 12.922], [6.049, 7.687, 5.93], [3.626, 7.301, 10.751], [2.629, 0.649, 5.549], [8.134, 9.472, 10.182], [7.986, 8.299, 14.098], [6.734, 9.429, 7.931], [9.28, 9.691, 7.746], [1.032, 0.646, 7.617], [7.297, 2.417, 11.08], [1.213, 3.209, 11.906], [1.543, 8.322, 11.677], [10.432, 10.447, 5.448], [4.257, 4.004, 6.361], [9.287, 8.269, 15.166], [7.955, 6.826, 13.296], [1.401, 9.899, 11.331], [10.283, 10.196, 11.347], [0.467, 5.274, 8.759], [5.566, 10.223, 11.874], [9.528, 7.609, 11.398], [1.806, 0.575, 12.372], [6.55, 6.152, 6.244], [5.498, 9.802, 23.74], [7.964, 8.382, 22.398], [2.948, 9.925, 23.853], [2.137, 0.921, 14.901], [0.171, 4.585, 17.611], [0.273, 1.298, 21.859], [7.098, 4.687, 16.842], [10.471, 9.953, 23.896], [9.8, 1.379, 23.544], [6.681, 8.694, 14.958], [0.252, 8.174, 21.785], [8.057, 6.499, 17.326], [9.567, 4.716, 23.411], [3.59, 3.537, 14.742], [9.645, 6.801, 19.618], [5.511, 8.168, 21.676], [5.77, 4.712, 18.322], [0.179, 4.791, 21.75], [3.06, 6.583, 23.781], [7.988, 4.531, 22.227], [4.847, 1.306, 19.843], [0.563, 3.042, 23.69], [8.433, 6.408, 23.871], [6.72, 9.987, 22.17], [1.737, 6.04, 15.502], [6.757, 2.289, 19.895], [4.273, 3.255, 20.062], [3.205, 4.858, 19.582], [5.528, 1.326, 21.935], [4.594, 8.232, 19.791], [4.203, 8.265, 23.292], [1.893, 3.038, 22.164], [7.702, 0.988, 18.663], [2.716, 8.292, 21.878], [1.604, 9.988, 22.247], [4.275, 6.304, 20.165], [4.255, 1.079, 23.544], [2.888, 0.471, 16.71], [1.517, 6.189, 20.039], [9.625, 8.058, 23.448], [0.373, 6.468, 23.752], [4.287, 10.036, 20.49], [2.793, 4.83, 21.937], [7.068, 6.496, 20.292], [5.78, 1.769, 24.552], [6.522, 4.305, 20.043], [0.548, 3.426, 14.997], [8.65, 2.988, 24.252], [6.929, 6.357, 22.354], [10.276, 4.88, 19.629], [8.039, 0.898, 22.822], [8.453, 4.282, 19.421], [4.322, 4.966, 23.446], [7.885, 7.7, 18.907], [9.884, 0.949, 15.664], [2.754, 8.092, 18.822], [8.771, 4.433, 15.714], [3.479, 3.043, 23.615], [1.225, 10.053, 20.173], [5.565, 4.767, 21.84], [3.049, 5.323, 17.61], [5.551, 6.795, 23.728], [2.733, 1.174, 22.023], [1.686, 6.492, 22.183], [1.18, 1.338, 19.127], [7.26, 10.089, 20.138], [6.011, 4.321, 24.232], [5.705, 0.629, 18.075], [5.828, 9.663, 16.534], [1.431, 3.242, 20.013], [0.716, 8.196, 19.404], [6.84, 2.836, 23.313], [4.067, 10.188, 12.442], [1.617, 2.382, 17.209], [1.647, 5.752, 11.824], [7.734, 2.67, 17.216], [9.817, 9.71, 16.678], [3.721, 1.132, 13.704], [2.152, 4.039, 16.045], [3.704, 8.969, 16.468], [5.082, 4.626, 13.79], [6.292, 0.78, 12.913], [2.613, 7.272, 16.942], [5.83, 5.253, 15.443], [9.739, 2.815, 16.634], [7.809, 10.109, 17.036], [3.16, 1.105, 18.636], [6.425, 3.305, 13.39], [5.897, 8.297, 18.209], [1.162, 10.247, 17.476], [4.683, 0.631, 15.539], [10.008, 6.156, 15.968], [0.262, 1.64, 13.663], [9.748, 1.509, 18.467], [0.658, 7.687, 17.286]]}, "structure_after_r2SCAN": {"cell_angstrom": [10.5, 10.5, 30.0], "elements": "Si Si O O Si O Si O Si Si O O O O O O Si O O Si O O Si O O O O O Si O O O O Si O O Si Si O O Si O Si Si O O Si Si O O O O O O Si O O O O O O O Si O O Si O Si Si O O Si O O O O O O Hf O Hf O O O Hf O O O O O O O Hf O O Hf O O O Hf O Hf Hf Hf Hf O Hf O Hf Hf O Hf O O O O O Hf O O Hf Hf O O Hf Hf O O O O O O O O O Hf Hf O O O Hf O Hf Hf O O O O Zr Zr Zr O Zr O Zr O Zr O O O O O O Y Y O O", "tags": "01010000111000011101111001001111111001100001110001010110001110011110111022211112211121111122122211112122122121122121211221212111121112221121111211111111111111111111111", "positions_angstrom": [[4.026, 0.804, 6.417], [7.084, 2.003, 12.698], [7.85, 9.579, 5.571], [8.049, 5.599, 10.351], [6.425, 9.243, 6.329], [7.815, 1.216, 8.785], [9.622, 6.257, 6.246], [5.628, 2.714, 9.064], [5.091, 7.237, 11.336], [2.624, 2.676, 11.069], [9.73, 5.051, 12.396], [0.784, 2.546, 5.726], [5.471, 4.987, 5.777], [0.204, 5.222, 5.546], [9.85, 6.064, 7.865], [6.191, 7.345, 10.112], [6.591, 1.658, 9.806], [1.802, 9.875, 9.72], [6.724, 6.075, 7.838], [6.731, 5.996, 9.457], [10.52, 4.448, 10.05], [3.312, 3.966, 10.297], [0.566, 4.627, 11.571], [9.876, 7.841, 5.899], [8.093, 5.905, 5.737], [5.678, 8.587, 12.05], [2.8, 4.302, 5.665], [1.184, 4.244, 7.739], [8.682, 6.14, 11.746], [5.79, 0.307, 10.3], [1.406, 6.513, 9.372], [2.256, 1.868, 9.709], [9.192, 8.557, 18.322], [4.616, 3.955, 9.346], [5.637, 4.968, 10.007], [3.598, 0.368, 7.95], [8.024, 10.09, 8.694], [2.1, 6.985, 10.787], [4.953, 6.033, 12.414], [4.524, 2.376, 6.261], [1.084, 0.961, 6.029], [5.212, 10.276, 5.945], [9.383, 9.387, 6.141], [9.03, 9.019, 11.468], [8.531, 1.784, 13.245], [3.826, 2.48, 12.14], [1.238, 4.073, 6.127], [2.177, 0.593, 8.739], [4.113, 4.438, 7.918], [8.198, 9.148, 12.847], [6.049, 7.687, 5.93], [3.667, 7.257, 10.547], [2.629, 0.649, 5.549], [8.219, 9.481, 10.167], [7.752, 7.97, 13.904], [6.734, 9.429, 7.931], [9.28, 9.691, 7.746], [1.032, 0.646, 7.617], [7.197, 2.358, 11.11], [1.259, 3.196, 11.9], [1.644, 8.305, 11.649], [10.432, 10.447, 5.448], [4.257, 4.004, 6.361], [9.044, 7.826, 14.944], [7.739, 6.571, 13.008], [1.424, 9.87, 11.291], [10.289, 10.029, 11.614], [0.467, 5.274, 8.759], [5.425, 10.151, 11.755], [9.507, 7.479, 11.312], [1.788, 0.751, 12.082], [6.55, 6.152, 6.244], [5.215, 9.273, 23.394], [7.68, 7.854, 22.052], [2.665, 9.397, 23.508], [1.9, 0.45, 14.632], [-0.107, 4.061, 17.27], [-0.014, 0.794, 21.5], [6.702, 4.293, 16.416], [10.188, 9.425, 23.551], [9.516, 0.85, 23.198], [6.413, 8.254, 14.722], [-0.034, 7.631, 21.446], [7.711, 6.022, 16.984], [9.283, 4.188, 23.065], [3.324, 3.023, 14.569], [9.376, 6.268, 19.232], [5.24, 7.604, 21.342], [5.505, 4.176, 17.973], [-0.102, 4.274, 21.408], [2.776, 6.054, 23.435], [7.704, 4.002, 21.881], [4.536, 0.804, 19.552], [0.28, 2.513, 23.344], [8.149, 5.88, 23.526], [6.436, 9.458, 21.825], [1.5, 5.546, 15.177], [6.459, 1.782, 19.597], [3.975, 2.744, 19.736], [2.917, 4.348, 19.279], [5.244, 0.798, 21.589], [4.304, 7.706, 19.472], [3.919, 7.737, 22.946], [1.609, 2.509, 21.819], [7.402, 0.511, 18.364], [2.432, 7.764, 21.532], [1.321, 9.46, 21.901], [4.039, 5.764, 19.809], [3.971, 0.55, 23.199], [2.608, -0.024, 16.461], [1.249, 5.677, 19.71], [9.342, 7.529, 23.103], [0.089, 5.94, 23.407], [4.087, 9.5, 20.224], [2.51, 4.302, 21.591], [6.818, 5.966, 19.945], [5.497, 1.241, 24.206], [6.265, 3.801, 19.696], [0.24, 3.036, 14.768], [8.367, 2.46, 23.907], [6.645, 5.829, 22.008], [10.008, 4.358, 19.298], [7.755, 0.37, 22.477], [8.212, 3.719, 19.127], [4.039, 4.438, 23.1], [7.613, 7.206, 18.589], [9.653, 0.505, 15.385], [2.492, 7.585, 18.493], [8.421, 4.011, 15.394], [3.196, 2.514, 23.269], [0.928, 9.514, 19.852], [5.286, 4.246, 21.492], [2.737, 4.825, 17.323], [5.268, 6.266, 23.382], [2.449, 0.646, 21.677], [1.403, 5.964, 21.837], [0.858, 0.81, 18.844], [7.032, 9.544, 19.789], [5.728, 3.793, 23.886], [5.403, 0.139, 17.798], [5.54, 9.185, 16.283], [1.137, 2.728, 19.681], [0.452, 7.666, 19.047], [6.557, 2.307, 22.967], [3.872, 10.198, 12.11], [1.422, 1.853, 16.939], [1.708, 5.75, 11.792], [7.38, 2.213, 16.866], [9.538, 9.283, 16.403], [3.545, 0.984, 13.617], [1.846, 3.539, 15.86], [3.442, 8.498, 16.169], [4.689, 4.33, 13.486], [6.094, 0.67, 12.861], [2.372, 6.767, 16.593], [5.283, 4.976, 15.202], [9.334, 2.369, 16.316], [7.524, 9.667, 16.735], [2.839, 0.536, 18.413], [6.26, 3.198, 13.408], [5.616, 7.802, 17.909], [0.889, 9.726, 17.194], [4.422, 0.208, 15.315], [9.756, 5.659, 15.633], [0.05, 1.298, 13.463], [9.446, 0.998, 18.108], [0.425, 7.155, 16.963]]}, "run_times": ["melt and quench of 2 cells with the learned potential PET-MAD, 64 runs (167 atoms): 2,131 to 6,857 s each on 4 vCPUs (AMD EPYC, Intel Xeon).", "r²SCAN relaxation, 127 runs (167 atoms): 118 to 1,053 s each on 16 vCPUs (AMD EPYC, Intel Xeon).", "HSE06 single point, 4 runs (167 atoms): 379 to 1,100 s each on 16 vCPUs (AMD EPYC)."]}